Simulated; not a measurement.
{"formula": "SrAu4Zn6", "space_group": "P-6m2", "property": "orbital make-up of the electronic states", "method": {"name": "r²SCAN, with Löwdin's projections of the states", "program": "our DFT code", "known_error": "In our tests on 61 crystals, our DFT code and VASP agreed within 0.05 eV on a centre and 1 point on a share nine times in ten, but another choice of orbitals often changes a share by 10 to 60% of itself, and typically moves a centre by 0.1 eV, or by 0.3 for an early metal's d and 0.7 for a metal's p."}, "notes": ["Our DFT code projects the states on free atoms' orbitals, made orthogonal by Löwdin's method, and our own script averages over energy, so counts and shares are approximate.", "A shell's centre is the mean energy of the middle 80% of its filled states, over all its element's atoms, and its marks are the means around their 10% and 90% points. Its count includes its share of the bonds, so a formally empty shell has one too.", "In our tests against measurement (in arXiv:1505.05245 and arXiv:2007.11150), r²SCAN put the d states of Zn and Cd 1.6 to 3.2 eV too high.", "Energies are from the Fermi level, and states are counted down to −12 eV, or −17 for Zn 3d. A shell may have gaps between its marks, so its centre is a mean and needn't be a level. Weight in a distant band can pull a mark far out, and the centre too.", "Densities of states are of both spins, and are converged to about 5%, except beside narrow peaks and in dips. Those at the Fermi level are averaged over about 0.1 eV, so beside a steep edge they take in its tail.", "The empty d shell of Sr is projected on for the shares, and not for the counts.", "The d shell of Sr is wide enough to take in part of the neighbours' states, so its weight at the Fermi level can be too high.", "These states are calculated without spin–orbit coupling, which would split Au 5d."], "caution": "Some of these results are doubtful; see the notes after them.", "values": {"filled_shells": {"Au 5d": {"electrons_per_atom": 9.8, "centre_eV": -5.02, "lower_mark_eV": -6.9, "upper_mark_eV": -3.9}, "Zn 3d": {"electrons_per_atom": 10.0, "centre_eV": -7.57, "lower_mark_eV": -8.0, "upper_mark_eV": -6.7}}, "states_at_the_fermi_level_per_eV_per_atom": 0.4, "mean_states_per_eV_per_atom_in_ranges_from_the_fermi_level": {"−1.5 to 0 eV": 0.3, "−0.3 to 0 eV": 0.36, "0 to 0.3 eV": 0.35, "0 to 1.5 eV": 0.29}, "shares_at_the_fermi_level_percent": {"Sr 4d": 17, "Au 5d": 6, "Zn 3d": 1, "the rest": 76}, "states_at_the_fermi_level_per_eV_per_atom_of_its_element": {"Sr 4d": 0.72, "Au 5d": 0.07, "Zn 3d": 0.007}}, "structure": {"cell": {"a": 7.344, "c": 4.273}, "sites": [["Sr", "1a", 0, 0, 0], ["Au", "1c", "1/3", "2/3", 0], ["Au", "3k", 0.8008, 0.1992, 0.5], ["Zn", "3j", 0.5396, 0.4604, 0], ["Zn", "3k", 0.2075, 0.7925, 0.5]], "relaxed_in": "r²SCAN", "starting_structure": "a calculated one from the Open Quantum Materials Database"}, "ground_state": {"method": "r²SCAN", "program": "our DFT code", "energy_above_hull_meV_per_atom": 18, "magnetic_order": "none"}, "notes_on_the_results": {"notes": ["Within 1.5 eV of the Fermi level the density of states, per eV and atom and averaged over about 0.1 eV, is highest (0.40) at the Fermi level. Within 1.5 eV of the Fermi level it is lowest (0.23) at +1.35 eV.", "The rest of the states lies in shells that aren't named, such as most elements' outer s, or in no orbital, as between the atoms. At the Fermi level it is so large that the named shells are a poor description. Most metals' empty p shells aren't projected on, so their neighbours' counts and shares take in part of that weight."]}, "run_times": {"this_property": ["Our DFT code, r²SCAN single point with density of states, 2 runs (11 atoms, 288 k-points, 1,815-point k-mesh for the density of states): 28 to 30 s each on 16 vCPUs (AMD EPYC).", "Of these, the runs added for the analysis of the shells (methods run: r²SCAN) used 7.5 vCPU-minutes.", "Of these, the runs added for the analysis of the Fermi level (methods run: r²SCAN) used 8.0 vCPU-minutes.", "A calculation may also rest on runs that weren't added for it."]}}